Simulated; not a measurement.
{"formula": "MgCO3", "space_group": "R-3c", "property": "relaxed structure and ground state", "method": {"name": "optB86b-vdW", "program": "VASP 6.6.1", "in_general": "The crystal is relaxed with density functional theory in VASP, a plane-wave PAW code, using optB86b-vdW, a nonlocal van der Waals functional, with spin. DFT starts from a learned potential's guess (PET-MAD or PET-OMat) where that lies near the starting structure, and from the starting structure too where the guess goes far. A few collinear magnetic orders are tried wherever a moment survives, and the relaxation keeps the starting symmetry unless such an order lowers it. All this is at 0 K, for perfectly ordered crystals, without zero-point energy, spin–orbit coupling or a Hubbard U. VASP gives the energies, forces and stresses, and our own optimiser moves the atoms and the cell, with the stress corrected for the finite cutoff."}, "values": {"volume_Å3_per_atom": 9.4, "density_g_per_cm3": 2.98, "formation_energy_eV_per_atom": -2.189, "band_gap_eV": 5.05, "least_direct_gap_eV": 5.65, "magnetic_order": "none"}, "structure": {"cell": {"a": 4.662, "c": 14.978}, "sites": [["Mg", "6b", 0, 0, 0], ["C", "6a", 0, 0, 0.25], ["O", "18e", 0.2776, 0, 0.25]], "relaxed_in": "optB86b-vdW", "starting_structure": "a measured one from the Crystallography Open Database", "before_relaxation": {"space_group": "R-3c", "cell": {"a": 4.635, "c": 15.019}, "sites": [["Mg", "6b", 0, 0, 0], ["C", "6a", 0, 0, 0.25], ["O", "18e", 0.2778, 0, 0.25]]}}, "measured": ["Measured at 297 K: a = 4.635 Å and c = 15.019 Å (Markgraf and Reeder, American Mineralogist 70, 590, 1985; COD 9000971). The relaxed volume is 0.9% larger. In the measured cell, the relaxed fractional coordinates put every atom within 0.01 Å of its measured place."], "notes_on_the_results": {"notes": ["Relaxed MgCO₃: space group R-3c, 10 atoms in the primitive cell, 9.40 Å³ per atom, 2.98 g/cm³", "Neighbours: Mg has 6 O at 2.11 Å [MgO₆ octahedron]. C has 3 O at 1.29 Å. O has 1 C at 1.29 Å and 2 Mg at 2.11 Å. The shortest Mg–Mg distance is 3.67 Å.", "Formation energy: −2.189 eV per atom, from hcp Mg (space group P6_3/mmc), graphite (space group P6_3/mmc) and O₂ molecules.", "Magnetism: no moments survive from a start with parallel spins.", "Band gap (optB86b-vdW): 5.05 eV, indirect, from a point near k = (0.31, 0.31, 0) to a point near k = (0, 0, 1.02). The least direct gap is 5.65 eV, at a point near k = (0.02, 0.02, 0.67). Here k is in the reciprocal axes of the conventional cell."]}, "run_times": {"this_calculation": ["VASP, optB86b-vdW single point, 2 runs (10 atoms): 19 s (4×4×4 k-mesh, spin-polarised, light settings) and 32 s (245 k-points) on 16 vCPUs (AMD EPYC).", "The learned potential PET-OMat, finite-difference Hessian to precondition DFT's relaxation (10 atoms): 9 s on 4 vCPUs (AMD EPYC).", "VASP, optB86b-vdW relaxation (10 atoms, 4×4×4 k-mesh, 3 steps): 51 s on 16 vCPUs (AMD EPYC).", "VASP, optB86b-vdW single point with band energies (10 atoms, 108 k-points, bands at 132 k-points): 60 s on 16 vCPUs (AMD EPYC).", "Together these used 44 vCPU-minutes."]}}